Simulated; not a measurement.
{"film": "Al3Ti", "face": "Al₃Ti(110)", "precursor": "Ti(CH3)2Cp2", "co_reactants": ["AlH3(N(CH3)3)"], "abbreviations": {"CpH": "cyclopentadiene, C5H6", "Cp": "cyclopentadienyl, C5H5"}, "about": "A calculated cycle of thermal atomic layer deposition (ALD), in growth on one face of the film itself, so it says nothing of nucleation on another material. Its values are calculated, and use a measurement only where they say so. The precursor and the process may never have been tried, and volatility wasn't calculated. * marks an adsorbed species, (g) a gas and (s) a solid. Formulas show which atoms are joined, and no multiple bonds.", "caveat": "In rev-vdW-DF2's tests of this slab with Cl, CO and an adatom, a finer k-mesh than the energies' moved an energy of adsorption by up to 0.03 eV (1.9%), a wider cell (where the site was the same) by 0.007 eV (0.5%), and more held layers by 0.07 eV (4.5%), where the percentages are of those energies' mean size.", "series": ["Thermal ALD on Al₃Ti(110) with AlH3(N(CH3)3), in which the metal's precursor changes", "Thermal ALD on Al₃Ti(110) from Ti(CH3)2Cp2, in which the co-reactant changes", "Thermal ALD from Ti(CH3)2Cp2 and AlH3(N(CH3)3), in which the film or its face changes"], "conditions": "Ti(CH3)2Cp2 at 10 Pa for 2 s, then AlH3(N(CH3)3) at 100 Pa for 10 s, each followed by 5 s in vacuum.", "method": {"slab": "The slab was cut from the crystal at rev-vdW-DF2's lattice (a = 3.833, c = 8.610 Å), and is 8.1 Å thick, with its lowest 57% of atoms held and Al outermost. In rev-vdW-DF2 it had the lowest surface energy of 23 endings of 9 low-index faces that aren't polar, each in its smallest cell, at chemical potentials midway between those of the film's equilibria with its two neighbouring solids.", "dft": "Plane-wave PAW DFT in our DFT code. Each adsorbed fragment and each step was calculated alone on a slab about 11 to 14 Å wide. Learned potentials proposed poses and paths, and rev-vdW-DF2 gave the structures and the adsorbates' harmonic vibrations. r²SCAN+rVV10, optB88-vdW and RPBE are single points on those. optB88-vdW is close kin to rev-vdW-DF2, so their agreement shows little. RPBE has no dispersion, and can leave a molecule unbound on those structures, which acts as a false barrier to its landing, so its kinetics means little for bulky precursors.", "network": "The steps were listed by rule: the loss of each ligand, the scissions of small fragments, chosen transfers of H and of ligands, and the ways to volatile products. A step outside that list may be faster. A metal complex or silane that any of our cycles doses is taken only in the pose in which it lands, even where a step makes it on the face. Some have a form that is lower by 0.2 to about 2 eV, so such a step can be far too slow. A larger ligand breaks down only by the one or two routes that a rough search with the learned potential PET-MAD found easiest, and takes H in one order. That choice matters: for one Ru precursor, adding other cycles' carbon fragments cut the growth 7 to 600 times, and the precursor's own deposition thousands of times. The co-reactant by itself runs on all this cycle's steps, which depend on the precursor's ligands, so its own deposit, and whether growth counts as self-limited, can differ greatly between cycles on one face.", "rates": "Harmonic transition-state theory, on the adsorbates' own modes less a saddle's lowest, with those under 50 cm⁻¹ raised to that, and ideal gases with their full entropy. There's no tunnelling, and equivalent paths count once. Diffusion and a molecule's landing in its adsorbed state are assumed to have no barrier. An atom joins or leaves a solid, with no barrier, as a bare adatom. On a flat face a lone one usually lies well above the solid, so the last ligand may leave more easily at a real step or island. A metal atom can also do so with one of the face's O, as at a kink, and in a further run with one halogen. Either can give etching, which may or may not be real. Where DFT's layers of a compound film's own elements, or of Al or Zn, gather into islands, atoms also pass straight between those and the solids, which can speed etching as well as growth, though a step's values are a lone adatom's. Other atoms first have to leave theirs.", "simulation": "Our own mean-field rate equations, with 15 sites a nm² and nothing fitted to measurements, ran from the clean face for up to 100 cycles. Residues can go on building up for thousands, so even a growth that isn't marked as still changing may later fall, or stop. By-products never return, one with a metal, Si or B but no C or H leaves no faster than its vapour pressure in that functional allows (where it isn't also a reactant, and the calculated solids and 100 Pa of O2 can make it up; RPBE's is often many powers of ten above the others', and can give false etching), and the face keeps its structure. In a cycle, residues stay on top and block the face, and a solid that their chemical potentials favour is only noted. The precursor was also run by itself, on the steps that all its cycles on this face share, and once more with its metal's carbides, nitrides, oxides and phosphides free to grow and one atomic layer of the film within reach. Any carbon of its own can also become graphite, with no barrier, in a third such run, and in no other. In those three its own O, and its N except on a nitride, are crowded as its other fragments are. No other solid has a surface of its own, so the model can miss the growth of an oxide that ends a real window. The cycles ended sooner only where they repeated exactly, or were very slow to integrate. Any others are marked as still changing if their deposit varied by over 5% plus 0.005 atoms a nm² in the last 30, unless they swing. A swing's mean can depend on the time steps. The metal and each calculated compound of the film's two elements can grow, with no barrier to nucleation or to mixing, though a bare metal atom reaches a compound only through its pure solid, and one atomic layer of the earlier film can react in each cycle, or in the whole of a reactant's run by itself. Many windows rest on that depth. Bare foreign adatoms that are under 1e-20 a site name no solid, unless the face also holds islands of them, or bare carbon chains.", "crowding": "A fragment's binding weakens as in DFT's layers of it, or of one with the same two or more atoms other than H, and steeply beyond the densest, which a small cell can make too sharp for a large ligand. Any other, and NH3, is raised by the layer's spreading pressure times its van der Waals footprint, and if it's volatile by at most its binding. Any attraction in DFT's layers is left out, unless single atoms gather into islands. A gas with a calculated vapour pressure counts as volatile above 1e-4 Pa, a sharp switch that can itself start or stop the growth. Only this cycle's own layers lend their curves, so another cycle on this face may crowd the same fragment differently. A molecule that may lie on top of the layer takes almost no room, so one that evaporates slowly can pile up past a layer. A metal complex's saddle is raised as its reactants are, and any other by the mean of its two sides. There are no hydrogen bonds between unlike species, so NH3 and H2O are hindered too much. In 5678 of our rev-vdW-DF2 calculations of a fragment or a saddle in a layer of another, made after this rule was chosen, the mean rise was 0.52 eV, and 0.80 eV by this rule, whose mean error was 0.50 eV (77% of the rises' mean size). 40% of those layers were of O, CO, Cl or F, and 75% on pure metals. A full layer can jam, since a step's products need their whole size in it, which can give a false lack of growth. Growth can be very sensitive to those sizes: making one residue 7% smaller cut one cycle's a hundredfold, and giving fragments that differ only in H their own sizes, in place of one, moved some onsets by over 200 K, in several functionals alike. The model also assumes that H crowds only H, that bare metal atoms crowd only each other, that a co-reactant's own O, N, halogen, Si, B, Al or Zn species crowd only each other (but for O beside a halide or oxide precursor), and that all the rest crowd each other. In DFT's layers those groups do crowd each other. The assumption stands in for a real layer's defects and for reactions on top of it, so the groups' amounts can add up to more than a real face holds. One further run has a single group. Where a layer was calculated in two cells, and its lone fragment binds more strongly in the wider one than in the narrower, that gain is left out, as is any smaller repulsion. Once off its Al, the alane's amine is crowded with the precursor's residues, on its own layer's curve, but is raised by at most its binding."}, "checks_against_measurements": ["This model missed our pass mark against published processes (70% of each outcome right, and temperatures within 50 K, better than guessing their median and 75% in order). So did an earlier version, whose cases guided its changes. It ran at its own doses, on flat faces, and is fitted to no case, but wasn't built blind to any. Growth counted, self-limited or not, at any temperature that the paper tried, unless one foreign solid stayed favoured. The figures are rev-vdW-DF2's. Its new cases are too few for a pass. Of 6 processes that grew the metal, it grew it in 3, but all of those are just old cases with one more dose. In 6 that grew an oxide or a nitride, it grew no metal, but nothing else either. For 7 precursors, its temperatures of decomposition were a mean 219 K from the published ones (42% of the absolute temperature; +162 K with its sign), or 120 K (23%; +40 K) if their carbon can become graphite, against 85 K for guessing their median. Many of the published ones are only upper bounds, and one is disputed. On the old cases, which are no test of the changes, it grew the metal in 19 of the 24 that did (RPBE in 4, and rev-vdW-DF2 in 2 if every adsorbate crowds every other), and wrongly in 3 of the 11 that didn't. It was off by 78 K (16%; +58 K) in 18 lowest reported temperatures of growth, against 47 K for guessing, and by 267 K (50%; +255 K) in 8 of decomposition, or 126 K (24%; +37 K) with graphite, against 86 K. Temperatures outside 50 to 650 °C count as those ends, and without graphite 9 of the 15 precursors didn't decompose below 650 °C. Most of the processes that grew the metal burn the ligands of Ru, Rh or Ir, and none confirms the model's growth from a chloride, or of a silicide or an aluminide.", "Against the tabulated enthalpies of 26 whole reactions of 12 precursors (halides, carbonyls and RuO₄), for each molecule of precursor, the mean absolute error was 1.57 eV (47% of the mean size) in rev-vdW-DF2, 1.59 (47%) in r²SCAN+rVV10, 1.94 (57%) in optB88-vdW and 1.76 (52%) in RPBE. Every one was too far uphill in every method, so the methods' spread doesn't show this error. VASP repeated three of them in all but RPBE, and was a further 0.05 to 0.36 eV uphill (2% to 13% of the error). In rev-vdW-DF2, 93 differences between them of over 0.3 eV (5.1 on average) were 15% off, and 95% had the right sign. So rev-vdW-DF2 missed our pass mark (0.5 eV and 15%). For 3 that burn two precursors' ligands, the mean absolute error was 5.53 eV (8.9% of the mean size) in rev-vdW-DF2, 4.46 (7.1%) in r²SCAN+rVV10, 5.67 (9.1%) in optB88-vdW and 4.88 (7.8%) in RPBE. So rev-vdW-DF2 missed our pass mark (the same).", "Against 15 barriers of small molecules on Ru, Rh, Ir and NiAl, derived from measurements (three are those of functionals that match molecular beams, one of them RPBE), the mean absolute error was 0.41 eV (46% of the mean size) in rev-vdW-DF2, 0.50 (55%) in r²SCAN+rVV10, 0.35 (39%) in optB88-vdW and 0.16 (18%) in RPBE. On average rev-vdW-DF2 put the 7 from the gas 0.56 eV (77%) too low, the 5 splittings on the surface 0.29 eV (31%) too low and the 3 recombinations 0.28 eV (22%) too high. In rev-vdW-DF2, 29 differences between them of over 0.2 eV (0.87 on average) were 58% off, and 86% had the right sign. So rev-vdW-DF2 missed our pass mark (0.2 eV and 25%, with differences under 50% off and 85% right in sign). RPBE met it. Trends between faces are barely tested. No measured case had a halogen, a precursor or a large ligand, or was on Mo or a silicide.", "Against 9 binding energies of H, O and small molecules on Ru, Rh and Ir, derived from measurements, the mean absolute error was 0.33 eV (29% of the mean size) in rev-vdW-DF2, 0.49 (43%) in r²SCAN+rVV10, 0.33 (29%) in optB88-vdW and 0.29 (25%) in RPBE. In rev-vdW-DF2, all of them were too strong. RPBE's error is mostly that of NH₃ and two alkanes, which it binds too weakly or not at all. In rev-vdW-DF2, 7 differences between them of over 0.2 eV (0.61 on average) were 25% off, and 100% had the right sign. So rev-vdW-DF2 missed our pass mark (0.2 eV and 25%, with differences under 50% off and 85% right in sign). Trends between faces are barely tested. No measured case had a halogen, a precursor or a large ligand, or was on Mo or a compound."], "this_network": {"fragments": 89, "steps": {"with a saddle": 132, "with no saddle on their lowest proposed path": 1, "with an estimated top": 4}, "layers": 17}, "how_steps_are_given": "Each functional's list is the reaction energy and the barrier (electronic, in eV), and log10 of the rate constant per second at 200, 300 and 400 °C. All are for the bare face, and count from reactants that lie apart, so crowding changes them. A rate is the constant times each reactant's coverage, and a landing's is for one site at its dose's pressure. The bonds and the prefactor are rev-vdW-DF2's, and the prefactor goes with the electronic barrier at 300 °C. The lists of fastest steps rank only scissions, chosen transfers and desorption, and not additions or most other reverse steps, which may be faster.", "cycle": {"simulation": "rev-vdW-DF2's at 400 °C", "outcome": "the cycles deposit an excess of the co-reactant's metal, with solid Al4C3 favoured; the co-reactant by itself, from the clean face, goes on depositing its own metal", "route": "A closed route for one unit of film, which doesn't run at any useful rate. It's pieced together from the commonest steps in any of that simulation's cycles, with a preference for taking up a co-reactant and for ordinary by-products.", "net": {"reaction": "Ti(CH3)2Cp2(g) + 11 AlH3(N(CH3)3)(g) → Al3Ti(s) + AlCp(g) + 7 AlH2(CH3)(g) + 11 N(CH3)3(g) + 9/2 H2(g)", "electronic energy, and free energy at 200, 300 and 400 °C with each gas at 1 bar, in eV": {"rev-vdW-DF2": [4.96, -4.0, -5.79, -7.57], "r²SCAN+rVV10": [5.84, -3.12, -4.91, -6.7], "optB88-vdW": [6.04, -2.92, -4.72, -6.5], "RPBE": [0.91, -8.04, -9.84, -11.62]}, "agreement": "The functionals agree on the sign at 300 °C, where they differ by up to 5.12 eV, or 81% of its mean size.", "by_other_methods": {"about": "Enthalpy at 298 K, partly from measurement. The gases and the solid's free atoms are in each method, in Gaussians, with rev-vdW-DF2's vibrations. The atoms condense by their elements' measured enthalpies of sublimation (CRC Handbook, 2000), and a compound forms from its elements in rev-vdW-DF2. It has no spin–orbit coupling, whose lowering of a heavy atom would put deposition further downhill. No rate or simulation uses it. Against the tabulated enthalpies of 12 reductions of gaseous halides and oxides by H₂, the mean absolute error was 0.46 eV (20% of the mean size) in ωB97M-V, 0.55 (23%) in ωB97M(2) and 0.35 (15%) in CCSD(T). So ωB97M-V missed our pass mark (0.5 eV and 15%). On the 26 reactions by which the slabs' methods were checked, the mean absolute error was 0.72 eV (21% of the mean size) in ωB97M-V, 0.85 (25%) in ωB97M(2) and 0.32 (9.4%) in CCSD(T). On the 3 that burn ligands, the mean absolute error was 1.68 eV (2.7% of the mean size) in ωB97M-V, 1.68 (2.7%) in ωB97M(2) and 0.32 (2.1%) in CCSD(T) (on the 1 that gave a value). No scored case had Rh or Ir.", "enthalpy_at_25_°C_eV": {"CCSD(T)": 6.12, "ωB97M-V": 5.11, "ωB97M(2)": 5.82}}}, "doses": [{"dose": "Ti(CH3)2Cp2", "sum": "Ti(CH3)2Cp2(g) + 3 Al* → AlCp(g) + Ti(cyclo[CCHCHCHCH])* + 2 Al(CH3)* + 1/2 H2(g)", "steps": [{"step": "Ti(CH3)2Cp2(g) → Ti(CH3)2Cp2*", "rev-vdW-DF2": [-0.65, 0.0, 3.7, 3.7, 3.7], "r²SCAN+rVV10": [-0.68, 0.0, 3.7, 3.7, 3.7], "optB88-vdW": [-0.75, 0.0, 3.7, 3.7, 3.7], "RPBE": [0.19, 0.19, -3.3, -2.7, -2.2]}, {"step": "Ti(CH3)2Cp2* → Ti(CH3)Cp2* + CH3*", "rev-vdW-DF2": [-0.39, 0.26, 10.9, 11.3, 11.7], "r²SCAN+rVV10": [-0.26, 0.1, 12.6, 12.8, 12.9], "optB88-vdW": [-0.34, 0.22, 11.3, 11.7, 11.9], "RPBE": [0.06, 0.22, 11.4, 11.8, 12.0], "bonds_at_the_saddle": "Ti–C 3.38 Å", "log10_prefactor": 13.7}, {"step": "Ti(CH3)Cp2* → TiCp2* + CH3*", "note": "Its top isn't a converged saddle, but is held where a learned potential's was.", "rev-vdW-DF2": [0.22, 0.25, 10.3, 10.8, 11.1], "r²SCAN+rVV10": [0.21, 0.21, 11.8, 12.0, 12.1], "optB88-vdW": [0.24, 0.24, 11.0, 11.3, 11.6], "RPBE": [0.15, 0.15, 12.4, 12.5, 12.5], "log10_prefactor": 13.0}, {"step": "TiCp2* → Ti(Cp)* + (Cp)*", "rev-vdW-DF2": [-0.44, 0.12, 11.2, 11.5, 11.6], "r²SCAN+rVV10": [-0.6, 0.03, 12.1, 12.2, 12.3], "optB88-vdW": [-0.47, 0.08, 11.6, 11.8, 11.9], "RPBE": [-0.77, 0.0, 12.6, 12.6, 12.6], "bonds_at_the_saddle": "Ti–C 3.64 Å", "log10_prefactor": 12.5}, {"step": "Ti(Cp)* → Ti(cyclo[CCHCHCHCH])* + H*", "rev-vdW-DF2": [0.64, 1.7, -4.1, -1.2, 0.8], "r²SCAN+rVV10": [0.74, 1.96, -6.8, -3.5, -1.1], "optB88-vdW": [0.63, 1.76, -4.7, -1.8, 0.3], "RPBE": [0.93, 1.9, -6.2, -3.0, -0.7], "bonds_at_the_saddle": "C–H 1.62 Å", "log10_prefactor": 13.7}, {"step": "Al* + (Cp)* → Al(Cp)*", "rev-vdW-DF2": [-0.42, 0.37, 8.6, 9.3, 9.7], "r²SCAN+rVV10": [-0.59, 0.39, 8.4, 9.1, 9.6], "optB88-vdW": [-0.38, 0.39, 8.4, 9.1, 9.6], "RPBE": [-0.54, 0.38, 8.5, 9.2, 9.7], "bonds_at_the_saddle": "Al–C 2.56 Å", "log10_prefactor": 12.5}, {"step": "Al(Cp)* → AlCp(g)", "rev-vdW-DF2": [1.94, 1.94, -3.7, -0.3, 2.1], "r²SCAN+rVV10": [2.32, 2.32, -7.8, -3.7, -0.8], "optB88-vdW": [1.86, 1.86, -2.8, 0.4, 2.7], "RPBE": [1.3, 1.3, 3.1, 5.3, 6.8], "log10_prefactor": 16.7}, {"step": "Al* + CH3* → Al(CH3)*", "times": "2", "rev-vdW-DF2": [-0.54, 0.54, 6.4, 7.4, 8.1], "r²SCAN+rVV10": [-0.65, 0.61, 5.6, 6.8, 7.5], "optB88-vdW": [-0.51, 0.57, 6.1, 7.2, 7.9], "RPBE": [-0.55, 0.67, 5.0, 6.2, 7.1], "bonds_at_the_saddle": "Al–C 2.65 Å", "log10_prefactor": 12.2}, {"step": "2 H* → H2*", "times": "1/2", "note": "Its top is the highest of several saddles.", "rev-vdW-DF2": [0.25, 0.7, 6.2, 7.6, 8.6], "r²SCAN+rVV10": [0.32, 0.78, 5.4, 7.0, 8.1], "optB88-vdW": [0.21, 0.68, 6.4, 7.8, 8.8], "RPBE": [-0.02, 0.54, 7.9, 9.1, 9.9], "bonds_at_the_saddle": "H–H 0.78 Å", "log10_prefactor": 13.8}, {"step": "H2* → H2(g)", "times": "1/2", "rev-vdW-DF2": [0.05, 0.05, 11.3, 11.2, 11.1], "r²SCAN+rVV10": [0.05, 0.05, 11.3, 11.2, 11.2], "optB88-vdW": [0.06, 0.06, 11.1, 11.1, 11.0], "RPBE": [-0.01, 0.0, 11.9, 11.8, 11.6], "log10_prefactor": 11.7}]}, {"dose": "AlH3(N(CH3)3)", "sum": "11 AlH3(N(CH3)3)(g) + Ti(cyclo[CCHCHCHCH])* + 2 Al(CH3)* → Al3Ti(s) + 7 AlH2(CH3)(g) + 3 Al* + 11 N(CH3)3(g) + 4 H2(g)", "steps": [{"step": "AlH3(N(CH3)3)(g) → AlH3(N(CH3)3)*", "times": "11", "rev-vdW-DF2": [-1.46, 0.0, 4.9, 4.9, 4.9], "r²SCAN+rVV10": [-1.67, 0.0, 4.9, 4.9, 4.9], "optB88-vdW": [-1.39, 0.0, 4.9, 4.9, 4.9], "RPBE": [-0.62, 0.0, 4.9, 4.9, 4.7]}, {"step": "AlH3(N(CH3)3)* → AlH2(N(CH3)3)* + H*", "times": "11", "rev-vdW-DF2": [-0.16, 0.06, 13.0, 13.0, 13.1], "r²SCAN+rVV10": [-0.19, 0.06, 13.0, 13.0, 13.1], "optB88-vdW": [-0.12, 0.11, 12.3, 12.5, 12.6], "RPBE": [-0.11, 0.15, 11.9, 12.1, 12.3], "bonds_at_the_saddle": "Al–H 2.17 Å", "log10_prefactor": 13.5}, {"step": "AlH2(N(CH3)3)* → AlH(N(CH3)3)* + H*", "times": "4", "rev-vdW-DF2": [0.18, 0.42, 9.3, 10.0, 10.5], "r²SCAN+rVV10": [0.2, 0.48, 8.5, 9.4, 10.0], "optB88-vdW": [0.22, 0.46, 8.8, 9.6, 10.2], "RPBE": [0.23, 0.51, 8.3, 9.2, 9.8], "bonds_at_the_saddle": "Al–H 2.09 Å", "log10_prefactor": 13.6}, {"step": "AlH2(N(CH3)3)* → AlH2* + N(CH3)3*", "times": "7", "rev-vdW-DF2": [0.1, 0.59, 7.3, 8.4, 9.1], "r²SCAN+rVV10": [0.18, 0.73, 5.8, 7.1, 8.1], "optB88-vdW": [0.07, 0.55, 7.8, 8.8, 9.5], "RPBE": [0.12, 0.49, 8.4, 9.3, 9.9], "bonds_at_the_saddle": "Al–N 3.05 Å", "log10_prefactor": 13.6}, {"step": "AlH(N(CH3)3)* → Al(N(CH3)3)* + H*", "times": "4", "rev-vdW-DF2": [0.15, 0.51, 7.4, 8.3, 9.0], "r²SCAN+rVV10": [0.1, 0.58, 6.6, 7.7, 8.5], "optB88-vdW": [0.19, 0.49, 7.6, 8.5, 9.1], "RPBE": [0.11, 0.5, 7.5, 8.4, 9.1], "bonds_at_the_saddle": "Al–H 3.40 Å", "log10_prefactor": 12.8}, {"step": "Ti(cyclo[CCHCHCHCH])* → Ti* + cyclo[CCHCHCHCH]*", "rev-vdW-DF2": [1.87, 2.01, -7.8, -4.1, -1.4], "r²SCAN+rVV10": [1.96, 2.1, -8.7, -4.8, -2.1], "optB88-vdW": [1.81, 1.95, -7.1, -3.5, -0.9], "RPBE": [1.87, 1.95, -7.1, -3.5, -1.0], "bonds_at_the_saddle": "Ti–C 3.55 Å", "log10_prefactor": 13.6}, {"step": "Al(N(CH3)3)* → Al* + N(CH3)3*", "times": "4", "rev-vdW-DF2": [-0.16, 0.51, 8.4, 9.3, 9.9], "r²SCAN+rVV10": [-0.02, 0.73, 6.1, 7.4, 8.3], "optB88-vdW": [-0.18, 0.48, 8.7, 9.6, 10.1], "RPBE": [-0.02, 0.36, 9.9, 10.6, 11.0], "bonds_at_the_saddle": "Al–N 3.14 Å", "log10_prefactor": 13.8}, {"step": "cyclo[CCHCHCHCH]* → cyclo[CCCHCHCH]* + H*", "rev-vdW-DF2": [-0.14, 0.92, 4.7, 6.1, 7.1], "r²SCAN+rVV10": [-0.17, 1.07, 3.1, 4.8, 6.0], "optB88-vdW": [-0.07, 0.99, 3.9, 5.5, 6.6], "RPBE": [0.19, 1.23, 1.4, 3.4, 4.9], "bonds_at_the_saddle": "C–H 1.39 Å", "log10_prefactor": 14.2}, {"step": "cyclo[CCCHCHCH]* → CCHCHCHC*", "rev-vdW-DF2": [0.36, 0.56, 7.5, 8.5, 9.2], "r²SCAN+rVV10": [0.41, 0.64, 6.6, 7.8, 8.6], "optB88-vdW": [0.35, 0.49, 8.2, 9.1, 9.7], "RPBE": [0.61, 0.61, 6.8, 8.0, 8.9], "bonds_at_the_saddle": "C–C 2.10 Å", "log10_prefactor": 13.4}, {"step": "N(CH3)3* → N(CH3)3(g)", "times": "11", "rev-vdW-DF2": [1.04, 1.04, 6.6, 8.3, 9.4], "r²SCAN+rVV10": [1.13, 1.13, 5.7, 7.5, 8.8], "optB88-vdW": [1.1, 1.1, 6.0, 7.8, 9.0], "RPBE": [0.27, 0.27, 13.0, 13.1, 13.1], "log10_prefactor": 17.4}, {"step": "CCHCHCHC* → CHCHC* + CHC*", "rev-vdW-DF2": [0.39, 1.22, 0.8, 2.9, 4.4], "r²SCAN+rVV10": [0.36, 1.29, 0.0, 2.3, 3.9], "optB88-vdW": [0.29, 1.16, 1.4, 3.4, 4.9], "RPBE": [0.49, 1.27, 0.2, 2.5, 4.1], "bonds_at_the_saddle": "C–C 2.16 Å", "log10_prefactor": 13.6}, {"step": "CHCHC* → CHCC* + H*", "rev-vdW-DF2": [0.25, 1.2, 0.9, 3.0, 4.6], "r²SCAN+rVV10": [0.28, 1.38, -1.0, 1.4, 3.2], "optB88-vdW": [0.28, 1.21, 0.9, 3.0, 4.5], "RPBE": [0.27, 1.22, 0.7, 2.9, 4.4], "bonds_at_the_saddle": "C–H 1.15 Å", "log10_prefactor": 13.6}, {"step": "CHCC* → C2* + CH*", "rev-vdW-DF2": [0.71, 1.68, -4.3, -1.3, 0.9], "r²SCAN+rVV10": [0.78, 1.76, -5.2, -2.0, 0.3], "optB88-vdW": [0.69, 1.64, -3.9, -0.9, 1.2], "RPBE": [0.91, 1.75, -5.1, -1.9, 0.3], "bonds_at_the_saddle": "C–C 1.90 Å", "log10_prefactor": 13.5}, {"step": "Al(CH3)* → Al* + CH3*", "times": "2", "rev-vdW-DF2": [0.54, 1.08, 0.7, 2.7, 4.1], "r²SCAN+rVV10": [0.65, 1.27, -1.3, 1.1, 2.7], "optB88-vdW": [0.51, 1.08, 0.7, 2.7, 4.1], "RPBE": [0.55, 1.22, -0.8, 1.5, 3.0], "bonds_at_the_saddle": "Al–C 2.65 Å", "log10_prefactor": 12.2}, {"step": "CHC* → CH* + C*", "rev-vdW-DF2": [0.39, 0.87, 3.9, 5.5, 6.6], "r²SCAN+rVV10": [0.35, 0.93, 3.3, 5.0, 6.2], "optB88-vdW": [0.33, 0.78, 4.9, 6.3, 7.3], "RPBE": [0.49, 0.9, 3.6, 5.3, 6.4], "bonds_at_the_saddle": "C–C 2.23 Å", "log10_prefactor": 13.2}, {"step": "C2* → 2 C*", "rev-vdW-DF2": [0.69, 1.35, -1.7, 0.9, 2.6], "r²SCAN+rVV10": [0.65, 1.41, -2.3, 0.3, 2.2], "optB88-vdW": [0.61, 1.25, -0.5, 1.8, 3.4], "RPBE": [0.84, 1.49, -3.1, -0.3, 1.6], "bonds_at_the_saddle": "C–C 2.23 Å", "log10_prefactor": 12.8}, {"step": "C* + H* → CH*", "times": "3", "rev-vdW-DF2": [-0.78, 0.44, 8.9, 9.7, 10.3], "r²SCAN+rVV10": [-0.83, 0.5, 8.3, 9.2, 9.9], "optB88-vdW": [-0.74, 0.45, 8.9, 9.7, 10.3], "RPBE": [-0.88, 0.42, 9.1, 9.9, 10.5], "bonds_at_the_saddle": "C–H 1.82 Å", "log10_prefactor": 13.6}, {"step": "CH* + H* → CH2*", "times": "5", "rev-vdW-DF2": [-0.23, 0.39, 9.4, 10.1, 10.6], "r²SCAN+rVV10": [-0.24, 0.44, 8.8, 9.6, 10.2], "optB88-vdW": [-0.27, 0.38, 9.4, 10.1, 10.6], "RPBE": [-0.42, 0.29, 10.4, 11.0, 11.3], "bonds_at_the_saddle": "C–H 1.67 Å", "log10_prefactor": 13.5}, {"step": "CH2* + H* → CH3*", "times": "5", "rev-vdW-DF2": [-0.15, 0.83, 4.8, 6.3, 7.4], "r²SCAN+rVV10": [-0.12, 0.83, 4.8, 6.3, 7.4], "optB88-vdW": [-0.17, 0.91, 3.9, 5.6, 6.8], "RPBE": [-0.5, 0.79, 5.3, 6.7, 7.7], "bonds_at_the_saddle": "C–H 1.68 Å", "log10_prefactor": 13.6}, {"step": "AlH2* + CH3* → AlH2(CH3)*", "times": "7", "rev-vdW-DF2": [-0.55, 0.0, 11.8, 11.7, 11.7], "r²SCAN+rVV10": [-0.65, 0.0, 12.6, 12.5, 12.3], "optB88-vdW": [-0.54, 0.03, 11.4, 11.5, 11.5], "RPBE": [-0.55, 0.08, 11.0, 11.1, 11.2], "bonds_at_the_saddle": "Al–C 2.27 Å", "log10_prefactor": 11.8}, {"step": "AlH2(CH3)* → AlH2(CH3)(g)", "times": "7", "rev-vdW-DF2": [1.96, 1.96, -2.5, 0.9, 3.3], "r²SCAN+rVV10": [2.22, 2.22, -5.3, -1.3, 1.4], "optB88-vdW": [1.91, 1.91, -2.0, 1.4, 3.7], "RPBE": [1.49, 1.49, 2.4, 5.0, 6.8], "log10_prefactor": 18.2}, {"step": "2 H* → H2*", "times": "4", "values": "as above"}, {"step": "H2* → H2(g)", "times": "4", "values": "as above"}, {"step": "Ti* → Ti(s)", "reaction_energy_eV": {"rev-vdW-DF2": -0.8, "r²SCAN+rVV10": -0.58, "optB88-vdW": -0.79, "RPBE": -0.67}}, {"step": "1/3 Ti(s) + Al* → 1/3 Al3Ti(s)", "times": "3", "reaction_energy_eV": {"rev-vdW-DF2": -0.56, "r²SCAN+rVV10": -0.66, "optB88-vdW": -0.54, "RPBE": -0.55}}]}]}, "competing_reactions": {"fastest_steps_of_each_reactant_and_ligand": {"Ti(CH3)2Cp2*": [{"step": "Ti(CH3)2Cp2* → Ti(CH3)2Cp2(g)", "rev-vdW-DF2": [0.65, 0.65, 11.1, 12.1, 12.8], "r²SCAN+rVV10": [0.68, 0.68, 10.8, 11.8, 12.6], "optB88-vdW": [0.75, 0.75, 10.1, 11.3, 12.1], "RPBE": [-0.19, 0.0, 13.0, 13.1, 13.1], "log10_prefactor": 17.8}, {"step": "Ti(CH3)2Cp2* → Ti(CH3)Cp2* + CH3*", "values": "as above"}, {"step": "Ti(CH3)2Cp2* → Ti(CH2)(CH3)Cp2* + H*", "rev-vdW-DF2": [-0.22, 1.14, 1.9, 3.7, 5.1], "r²SCAN+rVV10": [-0.24, 1.18, 1.5, 3.4, 4.8], "optB88-vdW": [-0.18, 1.17, 1.6, 3.5, 4.9], "RPBE": [0.45, 1.49, -1.8, 0.7, 2.4], "bonds_at_the_saddle": "C–H 1.49 Å", "log10_prefactor": 13.8}], "AlH3(N(CH3)3)*": [{"step": "AlH3(N(CH3)3)* → AlH2(N(CH3)3)* + H*", "values": "as above"}, {"step": "AlH3(N(CH3)3)* → AlH3* + N(CH3)3*", "rev-vdW-DF2": [-0.12, 0.57, 7.4, 8.5, 9.2], "r²SCAN+rVV10": [-0.08, 0.7, 6.1, 7.3, 8.2], "optB88-vdW": [-0.14, 0.54, 7.7, 8.7, 9.4], "RPBE": [-0.12, 0.46, 8.6, 9.4, 10.0], "bonds_at_the_saddle": "Al–N 2.77 Å", "log10_prefactor": 13.5}, {"step": "AlH3(N(CH3)3)* → AlH3(N(CH3)3)(g)", "rev-vdW-DF2": [1.46, 1.46, 2.7, 5.3, 7.1], "r²SCAN+rVV10": [1.67, 1.67, 0.4, 3.4, 5.5], "optB88-vdW": [1.39, 1.39, 3.5, 6.0, 7.7], "RPBE": [0.62, 0.62, 11.6, 12.6, 13.1], "log10_prefactor": 18.1}], "CH3*": [{"step": "CH3* → CH2* + H*", "rev-vdW-DF2": [0.15, 0.98, 3.3, 4.8, 5.8], "r²SCAN+rVV10": [0.12, 0.95, 3.6, 5.0, 6.0], "optB88-vdW": [0.17, 1.08, 2.2, 3.9, 5.1], "RPBE": [0.5, 1.29, 0.0, 2.0, 3.5], "bonds_at_the_saddle": "C–H 1.68 Å", "log10_prefactor": 13.3}, {"step": "CH3* → CH3(g)", "rev-vdW-DF2": [1.94, 1.94, -4.3, -0.9, 1.4], "r²SCAN+rVV10": [1.76, 1.76, -2.4, 0.7, 2.8], "optB88-vdW": [1.95, 1.95, -4.4, -1.0, 1.3], "RPBE": [1.61, 1.61, -0.8, 2.0, 3.9], "log10_prefactor": 16.1}], "(Cp)*": [{"step": "(Cp)* → cyclo[CCHCHCHCH]* + H*", "rev-vdW-DF2": [0.5, 1.02, 3.6, 5.2, 6.3], "r²SCAN+rVV10": [0.49, 1.0, 3.8, 5.3, 6.4], "optB88-vdW": [0.48, 1.1, 2.7, 4.4, 5.6], "RPBE": [0.67, 1.22, 1.5, 3.4, 4.8], "bonds_at_the_saddle": "C–H 1.64 Å", "log10_prefactor": 14.1}], "N(CH3)3*": [{"step": "N(CH3)3* → N(CH3)3(g)", "values": "as above"}, {"step": "N(CH3)3* → CH3N(CH2)CH3* + H*", "rev-vdW-DF2": [0.29, 1.57, -2.2, 0.4, 2.3], "r²SCAN+rVV10": [0.31, 1.63, -2.8, -0.1, 1.8], "optB88-vdW": [0.28, 1.63, -2.8, -0.1, 1.9], "RPBE": [0.49, 1.72, -3.8, -0.9, 1.2], "bonds_at_the_saddle": "C–H 1.52 Å", "log10_prefactor": 14.2}]}, "the_precursor_alone": {"about": "One dose and purge of the precursor on the clean face at 400 °C, in rev-vdW-DF2's simulation.", "gases_given_off_less_taken_up_per_nm2": {"H2(g)": 8.0, "Ti(CH3)2Cp2(g)": -1.3, "AlCp(g)": 0.081, "CpH(g)": 0.0079}, "left_on_each_nm2": {"CCC*": 3.2, "Ti(cyclo[CCHCHCHCH])*": 0.93, "C*": 0.21, "Al*": 0.2, "Ti(Cp)*": 0.14}, "one_of_its_routes": "Ti(CH3)2Cp2(g) → Ti(cyclo[CCHCHCHCH])* + 7/3 CCC* + 6 H2(g)", "steps": [{"step": "Ti(CH3)2Cp2(g) → Ti(CH3)2Cp2*", "values": "as above"}, {"step": "Ti(CH3)2Cp2* → Ti(CH3)Cp2* + CH3*", "values": "as above"}, {"step": "Ti(CH3)Cp2* → TiCp2* + CH3*", "values": "as above"}, {"step": "TiCp2* → Ti(Cp)* + (Cp)*", "values": "as above"}, {"step": "Ti(Cp)* → Ti(cyclo[CCHCHCHCH])* + H*", "values": "as above"}, {"step": "(Cp)* → cyclo[CCHCHCHCH]* + H*", "values": "as above"}, {"step": "cyclo[CCHCHCHCH]* → cyclo[CCCHCHCH]* + H*", "values": "as above"}, {"step": "cyclo[CCCHCHCH]* → CCHCHCHC*", "values": "as above"}, {"step": "CCHCHCHC* → CHCHC* + CHC*", "values": "as above"}, {"step": "CHCHC* → CCHC* + H*", "rev-vdW-DF2": [0.21, 1.04, 3.6, 5.3, 6.5], "r²SCAN+rVV10": [0.29, 1.17, 2.1, 4.1, 5.5], "optB88-vdW": [0.2, 1.07, 3.3, 5.0, 6.3], "RPBE": [0.38, 1.18, 2.0, 4.0, 5.4], "bonds_at_the_saddle": "C–H 1.58 Å", "log10_prefactor": 14.4}, {"step": "CCHC* → CCC* + H*", "rev-vdW-DF2": [-0.05, 1.43, -0.7, 1.8, 3.5], "r²SCAN+rVV10": [-0.15, 1.52, -1.5, 1.1, 2.9], "optB88-vdW": [-0.06, 1.46, -1.0, 1.5, 3.3], "RPBE": [0.0, 1.5, -1.4, 1.2, 3.0], "bonds_at_the_saddle": "C–H 1.32 Å", "log10_prefactor": 14.4}, {"step": "CH3* → CH2* + H*", "times": "2", "values": "as above"}, {"step": "CH2* → CH* + H*", "times": "2", "rev-vdW-DF2": [0.23, 0.62, 7.5, 8.5, 9.2], "r²SCAN+rVV10": [0.24, 0.68, 6.9, 7.9, 8.7], "optB88-vdW": [0.27, 0.65, 7.2, 8.2, 8.9], "RPBE": [0.42, 0.71, 6.6, 7.7, 8.5], "bonds_at_the_saddle": "C–H 1.67 Å", "log10_prefactor": 14.0}, {"step": "CH* → C* + H*", "times": "4/3", "rev-vdW-DF2": [0.78, 1.22, 1.5, 3.6, 5.0], "r²SCAN+rVV10": [0.83, 1.34, 0.3, 2.6, 4.2], "optB88-vdW": [0.74, 1.19, 1.8, 3.8, 5.3], "RPBE": [0.88, 1.3, 0.7, 2.9, 4.4], "bonds_at_the_saddle": "C–H 1.82 Å", "log10_prefactor": 14.3}, {"step": "2 CH* → C2H2*", "times": "1/3", "rev-vdW-DF2": [-0.17, 0.6, 6.7, 7.8, 8.6], "r²SCAN+rVV10": [-0.13, 0.7, 5.7, 7.0, 7.9], "optB88-vdW": [-0.13, 0.57, 7.0, 8.1, 8.9], "RPBE": [-0.27, 0.48, 8.0, 8.9, 9.5], "bonds_at_the_saddle": "C–C 2.08 Å", "log10_prefactor": 13.1}, {"step": "C2H2* → CHC* + H*", "times": "1/3", "rev-vdW-DF2": [0.56, 1.04, 4.1, 5.8, 7.0], "r²SCAN+rVV10": [0.61, 1.06, 3.9, 5.6, 6.8], "optB88-vdW": [0.54, 1.05, 4.0, 5.7, 6.9], "RPBE": [0.65, 0.96, 4.9, 6.4, 7.5], "bonds_at_the_saddle": "C–H 1.72 Å", "log10_prefactor": 14.9}, {"step": "CHC* → C2* + H*", "times": "4/3", "rev-vdW-DF2": [0.48, 1.13, 2.6, 4.5, 5.9], "r²SCAN+rVV10": [0.54, 1.21, 1.8, 3.8, 5.3], "optB88-vdW": [0.47, 1.1, 3.0, 4.9, 6.2], "RPBE": [0.53, 1.1, 3.0, 4.8, 6.1], "bonds_at_the_saddle": "C–H 1.83 Å", "log10_prefactor": 14.5}, {"step": "C2* + C* → CCC*", "times": "4/3", "rev-vdW-DF2": [-1.58, 0.79, 4.4, 5.9, 6.9], "r²SCAN+rVV10": [-1.74, 0.88, 3.5, 5.1, 6.3], "optB88-vdW": [-1.57, 0.78, 4.5, 6.0, 7.0], "RPBE": [-1.68, 0.93, 3.0, 4.7, 5.9], "bonds_at_the_saddle": "C–C 2.04 Å", "log10_prefactor": 12.9}, {"step": "2 H* → H2*", "times": "6", "values": "as above"}, {"step": "H2* → H2(g)", "times": "6", "values": "as above"}]}, "by_thermodynamics": {"about": "Each reactant's most favourable overall reaction by itself or with the film, whatever its rate, among the calculated solids and this network's gases, by rev-vdW-DF2's free energy at 300 °C.", "Ti(CH3)2Cp2": {"reaction": "11 Al3Ti(s) + Ti(CH3)2Cp2(g) → 12 TiC(s) + 33 Al(s) + 8 H2(g)", "electronic energy, and free energy at 200, 300 and 400 °C with each gas at 1 bar, in eV": {"rev-vdW-DF2": [-4.27, -10.56, -11.47, -12.38], "r²SCAN+rVV10": [-3.95, -10.24, -11.15, -12.06], "optB88-vdW": [-4.44, -10.72, -11.63, -12.54], "RPBE": [0.05, -6.24, -7.14, -8.06]}, "agreement": "The functionals agree on the sign at 300 °C, where they differ by up to 4.49 eV, or 43% of its mean size."}, "AlH3(N(CH3)3)": {"reaction": "3 Al3Ti(s) + AlH3(N(CH3)3)(g) → AlN(s) + 3 TiC(s) + 9 Al(s) + 6 H2(g)", "electronic energy, and free energy at 200, 300 and 400 °C with each gas at 1 bar, in eV": {"rev-vdW-DF2": [-2.67, -6.53, -7.11, -7.7], "r²SCAN+rVV10": [-2.65, -6.51, -7.09, -7.68], "optB88-vdW": [-2.82, -6.68, -7.26, -7.85], "RPBE": [-1.25, -5.11, -5.69, -6.28]}, "agreement": "The functionals agree on the sign at 300 °C, where they differ by up to 1.57 eV, or 23% of its mean size."}}, "decomposition_in_the_gas": {"method": "Single points in Gaussian bases in our DFT code, on PBE0-D3(BJ) structures, for the single steps that a search with the learned potential OrbMol-v2 found likeliest. Saddles have transition-state theory's rates, and bonds that break without one a ceiling, from rejoining at every collision. The rates are for 10 Pa of the vapour in 100 Pa of N2, and are forward ones alone, so less is lost where the products rejoin. Surfaces, chains and routes of several steps aren't counted, and can be far faster. Against 5 measured rates of silanes' and aluminium alkyls' eliminations at high pressure, the rates were off by a mean factor of 18.1 in ωB97M-V, 19.8 in PBE0-D3(BJ) and 86.0 in r²SCAN-D4. As free-energy barriers, in ωB97M-V, 8 differences between them of over 0.2 eV (0.68 on average) were 29% off, and 100% had the right sign. So ωB97M-V missed our pass mark (tenfold, with differences under 50% off and 85% right in sign). No transition metal's rate was checked, nor the slowing at low pressure. These rates aren't in the simulation.", "Ti(CH3)2Cp2": {"fastest_at_400_°C": "Ti(CH3)2Cp2 → Ti(CH3)Cp2 + CH3", "log10 of a ceiling on the calculated channels' forward rate per second at 200, 300 and 400 °C": {"ωB97M-V": [1.0, 4.1, 6.0], "PBE0-D3(BJ)": [1.0, 4.1, 6.0], "r²SCAN-D4": [0.5, 3.6, 5.8], "ωB97M(2)": [-0.6, 2.1, 4.5], "CCSD(T)": [-0.4, 2.2, 4.4]}}, "AlH3(N(CH3)3)": {"fastest_at_400_°C": "AlH3(N(CH3)3) → AlH3 + N(CH3)3", "log10 of a ceiling on the calculated channels' forward rate per second at 200, 300 and 400 °C": {"ωB97M-V": [2.3, 4.2, 5.3], "PBE0-D3(BJ)": [2.3, 4.2, 5.3], "r²SCAN-D4": [2.0, 4.1, 5.2], "ωB97M(2)": [2.2, 4.2, 5.3], "CCSD(T)": [2.1, 4.1, 5.3]}}}}, "simulated_growth": {"about": "Simulated every 25 °C. Growth is the metal's atoms a nm² in the last cycle, and counts from 0.15. It's unlimited, as in chemical vapour deposition, if it's over 30 or if a dose of the precursor by itself still deposits over a quarter as much after 200 to 1,900 s of it, on the shared steps, which lack any traps or routes that this cycle's add. That deposit may then still be changing, by tenfold or more. What one reactant deposits otherwise is named at about that share, and etching is a net loss of the metal. Such rates assume an endless supply of gas. Self-limited growth needn't be saturated, since the cycle may clear the residues that stop a reactant by itself. A window is where growth is self-limited, the metal's share of the deposit is within 9 at.% of the film's, the precursor doesn't go on depositing with its residues, and no foreign solid is named. One is named only if it's favoured at the end of every dose (in unlimited growth, of the precursor's), among the elements and the incomplete set of compounds, nearly all binary, that were calculated. The face also has to hold over one atom a nm² of each of its foreign elements, even if only in whole ligands, so a solid may be favoured within a window too. Of several, the one that gains most for each of its atoms is named, though another may be more stable. All four functionals put every checked deposition from a halide, a carbonyl or RuO4 too far uphill, by about half of its enthalpy's mean size, so a lack of growth, or etching, may be false even where they agree.", "doubt": "The precursor's carbon has no sink in the model's main runs, so any that stays shuts the face, and limits the growth by assumption. A lack of deposition by the precursor alone, or a window's upper end, is therefore no sign that it's stable. In the other limit, if its carbon can also become graphite with no barrier, which may be too easy, the precursor alone first goes on depositing at 400 °C in rev-vdW-DF2. Only bare C atoms and chains become graphite, so any other fragments can jam the face, and delay that by over 100 K.", "rev-vdW-DF2": {"outcomes": {"50 °C": "the cycles deposit an excess of the co-reactant's metal, with solid C favoured; the co-reactant by itself, from the clean face, goes on depositing its own metal", "75 to 325 °C": "the cycles deposit an excess of the co-reactant's metal; the co-reactant by itself, from the clean face, goes on depositing its own metal", "350 to 425 °C": "the cycles deposit an excess of the co-reactant's metal, with solid Al4C3 favoured; the co-reactant by itself, from the clean face, goes on depositing its own metal", "450 °C": "the cycles deposit an excess of the co-reactant's metal, off the film's composition, with solid TiC favoured; the co-reactant by itself, from the clean face, goes on depositing its own metal", "475 to 650 °C": "the cycles deposit an excess of the co-reactant's metal, off the film's composition, with solid AlN favoured; the co-reactant by itself, from the clean face, goes on depositing its own metal"}, "°C": [100, 150, 200, 250, 300, 350, 400], "Ti in a cycle": [0, 0, 0, 0, 0, 0.038, 0.056], "Al in a cycle": [700000, 6800000, 13000000, 12000000, 12000000, 11000000, 11000000], "Ti from the precursor alone, with no sink for its carbon": [0, 0, 0, 0, 0, 0.015, 0], "Ti from the precursor alone, if its residues can form solids, and its carbon graphite, with no barrier": [0, 0, 0, 0, 0, 0.033, 0.52], "atoms from AlH3(N(CH3)3) alone, in one dose after a long exposure of the clean face": [700000, 7500000, 13000000, 12000000, 81, 410, 5000], "C left in broken ligands by its first dose": [2.8, 3.5, 5.0, 7.3, 9.5, 14, 15]}, "r²SCAN+rVV10": {"outcomes": {"50 to 125 °C": "the cycles deposit an excess of the co-reactant's metal, with solid Al4C3 favoured; the co-reactant by itself, from the clean face, goes on depositing its own metal", "150 to 350 °C": "the cycles deposit an excess of the co-reactant's metal; the co-reactant by itself, from the clean face, goes on depositing its own metal", "375 to 450 °C": "the cycles deposit an excess of the co-reactant's metal, with solid Al4C3 favoured; the co-reactant by itself, from the clean face, goes on depositing its own metal", "475 °C": "the cycles deposit an excess of the co-reactant's metal, off the film's composition, with solid Al4C3 favoured; the co-reactant by itself, from the clean face, goes on depositing its own metal", "500 to 650 °C": "the cycles deposit an excess of the co-reactant's metal, off the film's composition, with solid AlN favoured; the co-reactant by itself, from the clean face, goes on depositing its own metal"}, "°C": [100, 150, 200, 250, 300, 350, 400], "Ti in a cycle": [0, 0, 0, 0, 0, 0, 0.058], "Al in a cycle": [16000, 360000, 3300000, 12000000, 12000000, 11000000, 11000000], "Ti from the precursor alone, with no sink for its carbon": [0, 0, 0, 0, 0, 0, 0.021], "Ti from the precursor alone, if its residues can form solids, and its carbon graphite, with no barrier": [0, 0, 0, 0, 0, 0, 0.065], "atoms from AlH3(N(CH3)3) alone, in one dose after a long exposure of the clean face": [23000, 360000, 3200000, 690, 92, 150, 390], "C left in broken ligands by its first dose": [3.4, 3.5, 3.6, 4.0, 5.4, 8.3, 10]}, "optB88-vdW": {"outcomes": {"50 to 100 °C": "the cycles deposit an excess of the co-reactant's metal, with solid Al4C3 favoured; the co-reactant by itself, from the clean face, goes on depositing its own metal", "125 to 325 °C": "the cycles deposit an excess of the co-reactant's metal; the co-reactant by itself, from the clean face, goes on depositing its own metal", "350 to 425 °C": "the cycles deposit an excess of the co-reactant's metal, with solid Al4C3 favoured; the co-reactant by itself, from the clean face, goes on depositing its own metal", "450 °C": "the cycles deposit an excess of the co-reactant's metal, off the film's composition, with solid Al4C3 favoured; the co-reactant by itself, from the clean face, goes on depositing its own metal", "475 to 650 °C": "the cycles deposit an excess of the co-reactant's metal, off the film's composition, with solid AlN favoured; the co-reactant by itself, from the clean face, goes on depositing its own metal"}, "°C": [100, 150, 200, 250, 300, 350, 400], "Ti in a cycle": [0, 0, 0, 0, 0, 0.024, 0.078], "Al in a cycle": [480000, 4700000, 12000000, 12000000, 12000000, 11000000, 11000000], "Ti from the precursor alone, with no sink for its carbon": [0, 0, 0, 0, 0, 0.019, 0], "Ti from the precursor alone, if its residues can form solids, and its carbon graphite, with no barrier": [0, 0, 0, 0, 0.0052, 0.11, 1.4], "atoms from AlH3(N(CH3)3) alone, in one dose after a long exposure of the clean face": [490000, 5500000, 13000000, 300000, 73, 32, 86], "still_changing_in_the_last_cycle": "50 °C", "C left in broken ligands by its first dose": [4.1, 3.9, 5.0, 6.6, 8.7, 13, 15]}, "RPBE": {"outcomes": {"50 to 650 °C": "the cycles deposit an excess of the co-reactant's metal; the co-reactant by itself, from the clean face, goes on depositing its own metal"}, "°C": [100, 150, 200, 250, 300, 350, 400], "Ti in a cycle": [0, 0, 0, 0, 0, 0, 0.0089], "Al in a cycle": [320000, 1000000, 1700000, 1900000, 1600000, 1100000, 720000], "Ti from the precursor alone, with no sink for its carbon": [0, 0, 0, 0, 0, 0, 0.012], "Ti from the precursor alone, if its residues can form solids, and its carbon graphite, with no barrier": [0, 0, 0, 0, 0, 0, 0.025], "atoms from AlH3(N(CH3)3) alone, in one dose after a long exposure of the clean face": [320000, 1000000, 1700000, 1900000, 1600000, 1100000, 720000], "C left in broken ligands by its first dose": [0, 0, 0, 0, 0, 0.0074, 0.037]}, "rev-vdW-DF2, if every adsorbate crowds every other": {"50 to 125 °C": "the cycles deposit an excess of the co-reactant's metal, with solid Al4C3 favoured; the co-reactant by itself, from the clean face, goes on depositing its own metal", "150 to 375 °C": "the cycles deposit an excess of the co-reactant's metal; the co-reactant by itself, from the clean face, goes on depositing its own metal", "400 to 425 °C": "the cycles deposit an excess of the co-reactant's metal, off the film's composition; the co-reactant by itself, from the clean face, goes on depositing its own metal", "450 to 500 °C": "the cycles deposit an excess of the co-reactant's metal, off the film's composition, with solid TiC favoured; the co-reactant by itself, from the clean face, goes on depositing its own metal", "525 to 600 °C": "the cycles deposit an excess of the co-reactant's metal, off the film's composition, with solid AlN favoured; the co-reactant by itself, from the clean face, goes on depositing its own metal", "625 to 650 °C": "the cycles deposit an excess of the co-reactant's metal, off the film's composition; the co-reactant by itself, from the clean face, goes on depositing its own metal"}}, "one_simulated_cycle": {"about": "Cycle 100 of rev-vdW-DF2's simulation at 400 °C, on each nm². Only the largest amounts are given.", "doses": [{"dose": "Ti(CH3)2Cp2", "gases_given_off_less_taken_up": {"H2(g)": 0.27, "Ti(CH3)2Cp2(g)": -0.056, "AlCp(g)": 0.05}, "left_after_its_purge": {"Al*": 9.4, "CCC*": 5.1, "N*": 0.16, "Ti(cyclo[CCHCHCHCH])*": 0.13, "C*": 0.11}, "change_in_solids": {"Al(s)": -0.1, "Al3Ti(s)": 0.034}}, {"dose": "AlH3(N(CH3)3)", "gases_given_off_less_taken_up": {"H2(g)": 16000000, "AlH3(N(CH3)3)(g)": -11000000, "N(CH3)3(g)": 11000000, "AlH3(g)": 1.2, "AlH2(CH3)(g)": 0.4, "CH4(g)": 0.0084}, "left_after_its_purge": {"Al*": 9.4, "CCC*": 5.0, "N*": 0.16, "C*": 0.11, "Ti(cyclo[CCHCHCHCH])*": 0.11}, "change_in_solids": {"Al(s)": 11000000}}]}, "simulated_window_up_to_400_°C": {"rev-vdW-DF2": "none", "r²SCAN+rVV10": "none", "optB88-vdW": "none", "RPBE": "none", "agreement": "No functional has one.", "rev-vdW-DF2, if every adsorbate crowds every other": "none"}}